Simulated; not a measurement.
{"fragment": "O2", "formula": "O2", "face": "W(110)", "about": "Part of a network of reactions for the thermal atomic layer deposition of W on itself. The slab was cut from the crystal at rev-vdW-DF2's lattice (a = 3.172 Å), and is 6.7 Å thick, with its lowest 50% of atoms held. In rev-vdW-DF2's tests of this slab with Cl, CO and an adatom, a finer k-mesh than the energies' moved an energy of adsorption by up to 0.04 eV (2.1%), a wider cell (where the site was the same) by 0.010 eV (0.5%), and more held layers by 0.02 eV (0.8%), where the percentages are of those energies' mean size.", "method": "Plane-wave PAW DFT. rev-vdW-DF2 made the structures and vibrations, from starts that learned potentials proposed, and r²SCAN+rVV10, optB88-vdW and RPBE are single points on those structures. optB88-vdW is close kin to rev-vdW-DF2, so their agreement shows little, and RPBE has no dispersion, so it binds large fragments too weakly. A star marks what is adsorbed. Each fragment is alone in its cell on a clean face, where a film that grows is crowded and rough. Energies are electronic, with no zero-point energy unless they say so. The slab is W64, with its lowest 32 atoms held, in a cell of 1.14 nm² by 25 Å, with a dipole correction. Its k-mesh is 3×3 for structures and 3×3 for energies, which are extrapolated from a Gaussian smearing of 0.2 eV. Each energy had a search for lower electronic states. rev-vdW-DF2's also tested for a magnet, and the other methods have spin only where it found one. Free molecules and solids were relaxed in rev-vdW-DF2 too, in cells and meshes of their own, and each method has one cutoff for them and the slab. Atoms count as bonded within 1.22 times the sum of their covalent radii plus 0.1 Å, and hollows of different stacking aren't told apart. Wavenumbers are with the slab held still, so by the reduced mass the stretch of a bond to one of its atoms is too low, by up to about half where that atom is much the lighter.", "search": "The learned potential PET-MAD relaxed 40 starts, which were made by bringing the free molecule down onto the face, and as that could put its centre on the slab, 24 more that were docked. It then tried 16 changes to the lowest. Another learned potential relaxed 48 more starts. DFT relaxed 2 of the proposed structures.", "known_errors": ["Against 9 binding energies of H, O and small molecules on Ru, Rh and Ir, derived from measurements, the mean absolute error was 0.33 eV (29% of the mean size) in rev-vdW-DF2, 0.49 (43%) in r²SCAN+rVV10, 0.33 (29%) in optB88-vdW and 0.29 (25%) in RPBE. In rev-vdW-DF2, all of them were too strong. RPBE's error is mostly that of NH₃ and two alkanes, which it binds too weakly or not at all. In rev-vdW-DF2, 7 differences between them of over 0.2 eV (0.61 on average) were 25% off, and 100% had the right sign. So rev-vdW-DF2 missed our pass mark (0.2 eV and 25%, with differences under 50% off and 85% right in sign). Trends between faces are barely tested. No measured case had a halogen, a precursor or a large ligand, or was on Mo or a compound.", "A random 75 early fragments were searched again, about three times as hard and from another seed. In rev-vdW-DF2 that found a state over 0.1 eV lower (3% of a mean formation energy) in 6 of them, by at most 0.8 eV. The larger ones among them had had about 50 to 65 starts on PET-MAD, where later ones have 112."], "first_starts_that_became_something_else_on_PET-MAD": {"2 O*": 36}, "adsorption_energy_eV": {"reaction": "O2(g) → O2*", "unpaired_electrons_in_the_gas": 2, "rev-vdW-DF2": -1.62, "r²SCAN+rVV10": -1.41, "optB88-vdW": -1.65, "RPBE": -1.17, "range": "0.48 eV, 33% of their mean size (0.24 eV without RPBE)", "signs": "agree"}, "formation_energy_eV": {"reaction": "2 H2O(g) → O2* + 2 H2(g)", "rev-vdW-DF2": 3.23, "r²SCAN+rVV10": 3.56, "optB88-vdW": 3.12, "RPBE": 3.55, "range": "0.44 eV, 13% of their mean size (0.44 eV without RPBE)", "signs": "agree"}, "desorption": {"about": "Whole, by detailed balance with an ideal gas, assuming that every collision sticks with no barrier, on 15 sites a nm². It may react sooner. The adsorbate's atoms vibrate harmonically on a rigid slab, with imaginary modes and those under 50 cm⁻¹ raised to that, which understates the entropy of what is loosely bound.", "°C": [200, 300, 400], "rev-vdW-DF2_zero_point_change_on_adsorbing_eV": 0.05, "free_energy_of_adsorption_at_10_Pa_eV": {"rev-vdW-DF2": [-0.47, -0.24, -0.02], "r²SCAN+rVV10": [-0.26, -0.03, 0.19], "optB88-vdW": [-0.5, -0.27, -0.05], "RPBE": [-0.02, 0.21, 0.43]}, "log10_rate_constant_per_s": {"rev-vdW-DF2": [-0.9, 2.0, 4.0], "r²SCAN+rVV10": [1.3, 3.8, 5.5], "optB88-vdW": [-1.2, 1.7, 3.7], "RPBE": [3.9, 5.9, 7.3], "range": [5.1, 4.2, 3.6], "range_without_RPBE": [2.5, 2.1, 1.8]}}, "in_rev-vdW-DF2": {"bonded": "O to 1 W", "bonds_to_the_slab_Å": {"O2–W(s)": [1.83]}, "own_bonds_Å": {"O1–O2": 1.28}, "bader_charge_e": -0.68, "bader_charges_e": {"O1": -0.19, "O2": -0.49}, "work_function_eV": {"clean": 5.02, "with_it": 5.51}, "d_band_centre_of_the_bonded_atoms_when_clean_eV": 0.0, "largest_move_of_a_slab_atom_Å": 0.26, "wavenumbers_cm-1": "51 53 281 307 449 1248", "structure_Å": "O1 0.00 0.00 3.37; O2 0.00 0.01 2.09; W(s) 0.00 0.01 0.26"}, "doubts": ["Some of these results are doubtful; see the notes after them."], "notes_on_the_results": {"doubts": ["In DFT 1 of its 2 starts didn't stay whole, and the lowest of those became 2 O*, so this minimum may be a high and short-lived one, whose energy is no guide to how strongly the face binds it."]}, "run_times": ["a search for a fragment's poses with the learned potential PET-MAD (66 atoms): 162 s on 16 vCPUs (AMD EPYC).", "relaxations with a learned potential, and not DFT (66 atoms): 7 s on one shared H100.", "rev-vdW-DF2 relaxation of a slab, 3 runs (64 to 66 atoms): 78 to 2,196 s each on 16 vCPUs (Intel Xeon).", "rev-vdW-DF2 single point on a slab, with a search for lower electronic states, 3 runs (64 to 66 atoms): 122 to 607 s each on 16 vCPUs (AMD EPYC, Intel Xeon).", "r²SCAN+rVV10 single point on a slab, with a search for lower electronic states, 2 runs (64 to 66 atoms): 151 to 422 s each on 16 vCPUs (AMD EPYC, Intel Xeon).", "optB88-vdW single point on a slab, with a search for lower electronic states, 2 runs (64 to 66 atoms): 45 to 126 s each on 16 vCPUs (AMD EPYC, Intel Xeon).", "RPBE single point on a slab, with a search for lower electronic states, 2 runs (64 to 66 atoms): 29 to 49 s each on 16 vCPUs (AMD EPYC).", "rev-vdW-DF2 force constants of an adsorbate by finite differences in the DFT code (66 atoms): 974 s on 16 vCPUs (Intel Xeon)."]}